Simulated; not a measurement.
{"formula": "W3Al4", "space_group": "I4/mmm", "property": "plasma frequency and Fermi velocity", "method": {"name": "r²SCAN", "program": "The DFT code and BoltzTraP2 26.3.1", "known_error": "In our tests on 28 metals, its plasma frequencies missed the measured ones by 13% in the median and were mostly too high, most of all in the magnets Fe and FeSn, at 1.7 and 2.6 times the measured."}, "notes": ["BoltzTraP2 interpolated the bands from 456 irreducible k-points. The sums over the Fermi surface are at 300 K, without spin–orbit coupling. The plasma frequency is Drude's, unscreened. All electrons are taken to have one mean free path λ, which isn't calculated. Correlations that make electrons heavier are left out."], "structure": {"cell": {"a": 3.223, "c": 20.59}, "sites": [["W", "2a", 0, 0, 0], ["W", "4e", 0, 0, 0.2837], ["Al", "4e", 0, 0, 0.1435], ["Al", "4e", 0, 0, 0.4304]], "relaxed_in": "r²SCAN", "starting_structure": "a calculated one from the Alexandria database"}, "values": {"plasma_frequency_eV": 3.95, "rms_fermi_velocity_1e5_m_per_s": 3.98, "resistivity_times_mean_free_path_1e-16_ohm_m2": 14.0, "lowest_plasma_frequency_eV": 2.21, "highest_plasma_frequency_eV": 4.57, "resistivity_times_mean_free_path_along_best_axis_1e-16_ohm_m2": 10.7, "resistivity_times_mean_free_path_along_worst_axis_1e-16_ohm_m2": 36.5}, "ground_state": {"method": "r²SCAN", "program": "dft", "energy_above_hull_meV_per_atom": 113, "magnetic_order": "none"}, "notes_on_the_results": {"notes": ["The plasma frequency is 4.57 eV in the ab plane and 2.21 along c, with a root mean square of 3.95. On their own k-mesh, these sums have 0.57 states per eV and atom at the Fermi level.", "The resistivity times λ is 10.7 × 10⁻¹⁶ Ω m² in the ab plane and 36.5 along c, with a harmonic mean of 14.0."]}, "run_times": {"this_property": ["r²SCAN single point with band energies, 2 runs (7 atoms, 400 k-points): 9 s (bands at 72 k-points) and 12 s (bands at 198 k-points) on 4 vCPUs (AMD EPYC).", "r²SCAN single point with band energies, 3 runs (7 atoms, 400 k-points): from 9 s (bands at 320 k-points) to 10 s (bands at 456 k-points) on 16 vCPUs (AMD EPYC), summing to 29 s.", "BoltzTraP2, band interpolation and Boltzmann transport, 3 runs (7 atoms, 8 bands): from 3 s (72 irreducible k-points) to 5 s (456 irreducible k-points) on 4 vCPUs (Intel Xeon), summing to 12 s.", "Together these used 9.9 vCPU-minutes."]}}